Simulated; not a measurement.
{"formula": "Ag2AlAsS4", "space_group": "P1", "property": "piezoelectric response", "method": {"name": "r²SCAN, from the Berry phases and stresses of strained cells, the Born charges and the vibrations at Γ, at 0 K", "program": "dft", "known_error": "In our tests of r²SCAN on three crystals like wurtzite, d₃₃ was 2 to 20% from the measured one, and a soft crystal's coefficients, or those whose electrons' and atoms' parts largely cancel, can be much further off."}, "notes": ["The coefficients are the independent ones of one domain, in Voigt's notation, with x along a and y in the plane of a and b. e is for a held strain, and d for a free crystal. Both change sign in the inverted crystal.", "The remaining notes are on the crystal's structure and ground state.", "r²SCAN puts Cu's and Ag's filled d levels too high, so such a compound's gap is typically 0.6 to 1.1 eV too narrow, and can close."], "caution": "Some of these results are doubtful; see the notes after them.", "structure": {"cell": {"a": 5.193, "b": 6.283, "c": 6.364, "alpha": 71.73, "beta": 67.52, "gamma": 88.49}, "sites": [["Ag", "1a", 0, 0, 0], ["Ag", "1a", 0.1957, 0.6367, 0.5636], ["Al", "1a", 0.4594, 0.4961, 0.0044], ["As", "1a", 0.6971, 0.2619, 0.4622], ["S", "1a", 0.1368, 0.186, 0.2536], ["S", "1a", 0.3862, 0.8097, 0.7777], ["S", "1a", 0.6532, 0.6141, 0.2235], ["S", "1a", 0.8047, 0.3361, 0.7593]], "relaxed_in": "r²SCAN", "starting_structure": "a calculated one from the Alexandria database"}, "values": {"largest_longitudinal_e_C_per_m2": 0.55, "largest_longitudinal_d_pC_per_N": 21.2, "largest_shear_d_pC_per_N": 32.5, "size_of_hydrostatic_d_pC_per_N": 19.5, "largest_longitudinal_g_mV_m_per_N": 220, "largest_thickness_coupling_k2_percent": 10.4, "largest_shear_thickness_coupling_k2_percent": null, "largest_clamped_film_e31f_C_per_m2": 0.3, "largest_harvesting_figure_GPa": 0.99, "e_C_per_m2": {"e11": 0.44, "e12": 0.42, "e13": 0.23, "e14": 0.11, "e15": -0.03, "e16": 0.07, "e21": -0.02, "e22": 0.07, "e23": 0.0, "e24": 0.04, "e25": 0.05, "e26": 0.25, "e31": -0.2, "e32": -0.1, "e33": -0.28, "e34": 0.06, "e35": 0.17, "e36": -0.04}, "d_pC_per_N": {"d11": 17.2, "d12": 7.2, "d13": -8.2, "d14": 5.7, "d15": -9.0, "d16": 8.7, "d21": -8.2, "d22": 9.1, "d23": -3.3, "d24": 8.9, "d25": 1.3, "d26": 23.4, "d31": -10.8, "d32": 5.0, "d33": -4.8, "d34": 8.9, "d35": 14.8, "d36": -0.8}}, "ground_state": {"method": "r²SCAN", "program": "dft", "energy_above_hull_meV_per_atom": 104, "magnetic_order": "none"}, "notes_on_the_results": {"notes": ["Elastic constants, with the atoms free and no field: C₁₁ = 28.8, C₁₂ = 22.0, C₁₃ = 24.9, C₂₂ = 39.1, C₂₃ = 30.0, C₃₃ = 57.9, C₄₄ = 16.1, C₅₅ = 16.5 and C₆₆ = 13.8 GPa, among others.", "The longitudinal e is largest in size along (x, y, z) = (−0.76, 0.00, 0.65), at −0.55 C/m². Of that, +0.25 comes from the electrons with the atoms held, and −0.80 from the atoms' shifts, to which the vibration at 186 cm⁻¹ (78% S and 12% Ag, by kinetic energy) gives −0.45.", "A plate's most nearly longitudinal thickness vibration has a coupling k² of up to 10.4%, with the plate's normal along (x, y, z) = (−0.95, −0.17, 0.27). Along it, the static permittivity with the cell held is 9.4, and the stiffness against stretching is 28 GPa. A shear thickness vibration's k² is too unsure to count as a result, since a small error in the forces would change it by more than a quarter.", "In a film that its substrate holds in the plane, the transverse coefficient e₃₁,f, which is the charge on its faces for a stretch in the plane, is up to 0.30 C/m² in size, with the film's normal along (x, y, z) = (0.54, 0.83, 0.15). With that normal, e₃₁,f is −0.30 C/m² for a stretch along (x, y, z) = (0.37, −0.39, 0.84), against −0.15 for one across that. Of the −0.30, −0.02 comes from the electrons with the atoms held, and −0.28 from the atoms' shifts, to which the vibration at 49 cm⁻¹ (65% Ag, 19% S and 11% As, by kinetic energy) gives −0.20. The harvesting figure e₃₁,f²/ε is up to 0.99 GPa, with the normal along (x, y, z) = (0.54, 0.82, 0.19), where the film's relative permittivity is 10.3.", "In size, the largest longitudinal d is 21.2 pC/N, along (x, y, z) = (−0.93, 0.00, 0.37). The largest voltage coefficient g of a plate with electrodes on its faces, which is d over the free crystal's permittivity, both along its normal, is 220 mV m/N, along (x, y, z) = (−0.94, 0.00, 0.35). The largest shear coefficient of any cut is 32.5 pC/N in size, with the field along (x, y, z) = (−0.42, 0.72, 0.55), and the shear in a plane that contains the field. The hydrostatic coefficient, which is the polarisation that an equal pressure on all sides gives, is 19.5 pC/N in size.", "Those oversensitive figures came out as follows: the shear k² 6.0%."]}, "run_times": {"this_property": ["r²SCAN DFPT Γ-point phonons, permittivity and Born charges with their ground state (8 atoms, 120 k-points, further k-points of its own for the field's response): 87 s on 16 vCPUs (Intel Xeon).", "r²SCAN single point with Berry-phase polarisation, 13 runs (8 atoms, 80 k-points): 18 to 38 s each on 4 vCPUs (Intel Xeon), summing to 5.9 min.", "Together these used 47 vCPU-minutes."]}}